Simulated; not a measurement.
{"formula": "Tl6Se2S", "space_group": "C2/m", "property": "spin–orbit splittings at the band edges", "method": {"name": "r²SCAN with spin–orbit coupling", "program": "dft", "known_error": "In our tests on 11 semiconductors with no atom heavier than tellurium, r²SCAN's split-off energies were typically 5% under the measured ones (in Carrier and Wei, arXiv:cond-mat/0403409), while its gaps are usually too narrow, and its spin splittings have had only one test against measurement (Sakano et al., arXiv:1205.3005)."}, "notes": ["The bands, and so the gap, were made self-consistent with spin–orbit coupling, with no atom moved.", "The crystal has an inversion, which with time reversal keeps every level twofold, so no band's spins are split.", "Coordinates of k are in the reciprocal axes of the conventional cell.", "The remaining notes are on the crystal's structure and ground state.", "Without spin–orbit coupling, a narrow gap in r²SCAN+rVV10 of a compound of Sb, Te, Hg or Tl can be too wide as well as too narrow.", "With spin–orbit coupling a gap in r²SCAN+rVV10 is usually too narrow, so it needn't be nearer the real one than the gap without."], "values": {"r²SCAN_gap_without_the_coupling_eV": 0.61, "r²SCAN_gap_with_the_coupling_eV": 0.49, "valence_top_at": "near k = (0.17, 0, −0.21)", "conduction_bottom_at": "zone-boundary point k = (0.5, 0.5, 0)", "valence_spin_splitting_meV": 0, "valence_spin_splitting_coefficient_α_eV_Å": 0, "conduction_spin_splitting_meV": 0, "conduction_spin_splitting_coefficient_α_eV_Å": 0}, "structure": {"cell": {"a": 13.299, "b": 4.384, "c": 9.448, "beta": 99.51}, "sites": [["Tl", "4i", 0.0498, 0, 0.3056], ["Tl", "4i", 0.3569, 0, 0.3978], ["Tl", "4i", 0.3534, 0, 0.0214], ["Se", "4i", 0.2909, 0, 0.6996], ["S", "2a", 0, 0, 0]], "relaxed_in": "r²SCAN+rVV10", "starting_structure": "a calculated one from the Alexandria database"}, "ground_state": {"method": "r²SCAN+rVV10", "program": "dft", "energy_above_hull_meV_per_atom": 3, "magnetic_order": "none"}, "notes_on_the_results": {"notes": ["Without the coupling, neither edge is a threefold level that lies clear of the other bands, so no split-off energy is given."]}, "run_times": {"this_property": ["r²SCAN single point, 2 runs (9 atoms): 14 s (48 k-points) and 30 s (162 k-points) on 4 vCPUs (Intel Xeon).", "r²SCAN single point with band energies (9 atoms, 108 k-points, bands at 143 k-points): 19 s on 16 vCPUs (Intel Xeon).", "r²SCAN single point with band energies, 3 runs (9 atoms, 108 k-points): from 18 s (bands at 11 k-points) to 24 s (bands at 44 k-points) on 4 vCPUs (Intel Xeon), summing to 61 s.", "r²SCAN+SOC single point with band energies (9 atoms, 60 k-points, with a search for the band edges over many further k-points): 16 s on 16 vCPUs (Intel Xeon).", "Together these used 16 vCPU-minutes."]}}